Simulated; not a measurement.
{"formula": "C10H17ON", "space_group": "P1", "property": "spin–orbit splittings at the band edges", "method": {"name": "r²SCAN with spin–orbit coupling", "program": "dft", "known_error": "In our tests on 11 semiconductors with no atom heavier than tellurium, r²SCAN's split-off energies were typically 5% under the measured ones (in Carrier and Wei, arXiv:cond-mat/0403409), while its gaps are usually too narrow, and its spin splittings have had only one test against measurement (Sakano et al., arXiv:1205.3005)."}, "notes": ["The bands, and so the gap, were made self-consistent with spin–orbit coupling, with no atom moved.", "Coordinates of k are in the reciprocal axes of the conventional cell.", "The remaining notes are on the crystal's structure and ground state.", "In a crystal of molecules, the gap in r²SCAN+rVV10 was typically 35 to 45% narrower than by G₀W₀ in our tests."], "structure": {"cell": {"a": 5.841, "b": 6.047, "c": 7.329, "alpha": 108.19, "beta": 103.07, "gamma": 100.42}, "sites": [["C", "1a", 0, 0, 0], ["C", "1a", 0.0133, 0.1849, 0.7528], ["C", "1a", 0.4208, 0.564, 0.3239], ["C", "1a", 0.4975, 0.6795, 0.766], ["C", "1a", 0.5485, 0.8184, 0.4796], ["C", "1a", 0.6763, 0.8051, 0.6831], ["C", "1a", 0.7004, 0.2214, 0.9449], ["C", "1a", 0.734, 0.9487, 0.404], ["C", "1a", 0.8425, 0.0551, 0.8438], ["C", "1a", 0.8728, 0.2, 0.5572], ["H", "1a", 0.1132, 0.3651, 0.8646], ["H", "1a", 0.1472, 0.0849, 0.7215], ["H", "1a", 0.2876, 0.9509, 0.379], ["H", "1a", 0.2669, 0.4779, 0.3614], ["H", "1a", 0.3512, 0.5749, 0.1764], ["H", "1a", 0.3452, 0.7602, 0.7712], ["H", "1a", 0.423, 0.488, 0.6719], ["H", "1a", 0.5453, 0.449, 0.3122], ["H", "1a", 0.5871, 0.6913, 0.9181], ["H", "1a", 0.5805, 0.2631, 0.8313], ["H", "1a", 0.5881, 0.1354, 1.0173], ["H", "1a", 0.6353, 0.9576, 0.2616], ["H", "1a", 0.7439, 0.3079, 0.5838], ["H", "1a", 0.8027, 0.6953, 0.6492], ["H", "1a", 0.8275, 0.3892, 0.0585], ["H", "1a", 0.8621, 0.8411, 0.3711], ["H", "1a", 1.0011, 0.2915, 0.4985], ["O", "1a", 0.3706, 0.9497, 0.5098], ["N", "1a", 0.1263, 0.9543, 0.1206]], "relaxed_in": "r²SCAN+rVV10", "starting_structure": "a measured one from the Crystallography Open Database"}, "values": {"r²SCAN_gap_without_the_coupling_eV": 5.74, "r²SCAN_gap_with_the_coupling_eV": 5.74, "valence_top_at": "Γ", "conduction_bottom_at": "near k = (0.04, 0.21, −0.17)", "valence_spin_splitting_meV": 0, "valence_spin_splitting_coefficient_α_eV_Å": "under 0.05", "conduction_spin_splitting_meV": 3}, "ground_state": {"method": "r²SCAN+rVV10", "program": "dft", "energy_above_hull_meV_per_atom": 109, "magnetic_order": "none"}, "notes_on_the_results": {"notes": ["Without the coupling, neither edge is a threefold level that lies clear of the other bands, so no split-off energy is given.", "Spins at the valence edge: the band's two branches lie within 1 meV of each other. Near Γ they have no splitting that is linear in k, or one with a coefficient under 0.05 eV Å.", "Spins at the conduction edge: the band's two branches lie 2.8 meV apart. The edge is a valley away from the k-points at which time reversal makes them meet, so it has no linear coefficient.", "The remaining notes are on the crystal's structure and ground state.", "Its volume ends 9% smaller than in the measured structure from which it began. The calculation leaves out thermal and zero-point expansion."]}, "run_times": {"this_property": ["r²SCAN single point, 2 runs (29 atoms): 8 s (48 k-points) and 14 s (180 k-points) on 16 vCPUs (AMD EPYC).", "r²SCAN single point with band energies, 3 runs (29 atoms, 48 k-points): from 9 s (bands at 68 k-points) to 16 s (bands at 180 k-points) on 16 vCPUs (AMD EPYC), summing to 34 s.", "r²SCAN+SOC single point with band energies (29 atoms, 48 k-points, with a search for the band edges over many further k-points): 34 s on 16 vCPUs (AMD EPYC).", "Together these used 24 vCPU-minutes."]}}